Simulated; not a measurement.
{"material": "amorphous Fe₅₄Co₂₄B₂₂", "nominal_atomic_percent": {"B": 22.0, "Co": 24.0, "Fe": 54.0}, "how_its_cells_were_made": "The learned potential PET-OMat-S 1.0 cooled 4 melts of about 100 atoms (starting temperature 2600 to 2800 K) at 71 to 77 K/ps, with its pressure corrected to DFT's, to 45% of their starting temperature, and then to 300 K in a few ps. VASP, in r²SCAN at one k-point, with collinear spin from a ferromagnetic start, then relaxed each glass's atoms and volume at 0 K. So fast a quench leaves more disorder than a real glass has, and the composition may really crystallise or unmix.", "cell": "Number 1 of 4. One cell's values scatter about the glass's.", "atoms_in_the_cell": {"B": 22, "Co": 24, "Fe": 54}, "structure": {"method": "A learned potential's quench, relaxed in r²SCAN by VASP.", "cubic_cell_side_angstrom": 10.081, "positions_angstrom": {"B": [[5.82, 4.43, 9.15], [1.21, 8.56, 2.83], [2.32, 1.73, 1.16], [5.81, 6.96, 0.83], [5.52, 0.05, 7.03], [6.12, 3.29, 2.25], [5.85, 2.89, 6.08], [6.85, 6.37, 6.99], [3.95, 7.87, 5.75], [3.68, 2.53, 4.33], [8.25, 3.69, 7.43], [9.12, 1.97, 9.97], [1.63, 9.06, 8.24], [4.47, 9.52, 5.58], [3.15, 5.37, 2.28], [4.07, 8.95, 2.26], [4.53, 7.65, 8.33], [8.39, 9.15, 9.16], [9.45, 6.39, 9.92], [0.78, 9.47, 1.25], [9.74, 7.06, 6.33], [2.25, 3.11, 7.88]], "Co": [[5.95, 6.45, 8.91], [2.39, 10.05, 9.9], [2.38, 0.16, 2.38], [8.25, 7.53, 7.9], [2.45, 5.05, 6.85], [5.8, 2.53, 4.13], [2.34, 7.99, 1.3], [5.03, 4.75, 3.16], [0.35, 1.49, 5.62], [6.4, 1.85, 7.63], [8.99, 6.24, 4.02], [6.13, 8.96, 8.96], [6.39, 4.43, 7.23], [0.28, 1.75, 1.51], [0.37, 6.19, 8.07], [8.64, 5.52, 1.5], [4.44, 4.11, 5.47], [1.09, 2.37, 9.4], [9.93, 3.65, 4.87], [0.88, 5.64, 5.35], [0.35, 8.14, 9.73], [4.42, 6.92, 2.29], [2.23, 0.06, 5.35], [8.79, 0.08, 5.32]], "Fe": [[2.93, 8.41, 3.93], [3.58, 9.17, 7.49], [8.07, 5.36, 8.8], [0.26, 8.21, 4.66], [4.4, 0.59, 1.03], [10.01, 9.09, 7.09], [6.09, 8.9, 1.66], [2.46, 4.23, 3.9], [0.26, 3.77, 7.34], [6.45, 5.0, 1.02], [6.97, 6.75, 2.74], [2.52, 7.16, 8.8], [5.82, 8.13, 6.69], [3.34, 2.62, 9.76], [8.55, 5.34, 6.23], [5.6, 2.74, 0.29], [4.45, 6.12, 6.99], [7.6, 4.25, 3.54], [7.79, 7.63, 0.36], [5.46, 8.25, 4.11], [1.23, 6.0, 0.77], [2.25, 2.86, 5.85], [4.29, 3.42, 7.78], [7.63, 9.89, 7.31], [10.06, 4.13, 2.67], [3.58, 6.18, 4.63], [2.06, 4.71, 9.1], [9.67, 7.6, 1.99], [7.87, 7.86, 5.49], [4.57, 0.9, 8.74], [4.02, 2.65, 2.26], [4.27, 1.48, 6.09], [9.83, 4.12, 0.04], [8.05, 2.86, 1.45], [1.96, 3.81, 1.42], [6.23, 5.84, 5.03], [9.09, 1.7, 7.7], [6.5, 1.16, 2.25], [1.89, 1.05, 7.58], [4.08, 5.18, 0.34], [7.93, 9.01, 3.34], [0.08, 0.05, 3.29], [8.71, 9.99, 1.2], [1.55, 2.09, 3.52], [7.94, 2.71, 5.72], [6.47, 0.35, 5.06], [1.54, 6.48, 3.21], [1.89, 7.6, 6.41], [4.37, 0.51, 3.68], [0.04, 0.28, 9.3], [7.6, 3.15, 9.2], [7.2, 0.82, 9.77], [8.6, 1.81, 3.55], [4.29, 8.28, 0.15]]}}, "density": {"method": "The volume that VASP's r²SCAN gave after the learned potential's quench.", "known_error": "Against 31 measured amorphous metals it was 3% high on average, and its root-mean-square error in a change was 9%.", "g_per_cm3": 7.57}}